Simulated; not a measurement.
{"material": "amorphous Al₆₀Si₃₂B₈ oxynitride with 50% N", "family": "silicate glasses and oxynitrides", "design": {"base": "Al", "second": "B", "second_percent": 8, "third": "Si", "third_percent": 32, "fourth": null, "fourth_percent": 0, "nitrogen": 50}, "nominal_atomic_percent": {"Al": 25.77, "B": 3.44, "N": 28.52, "O": 28.52, "Si": 13.75}, "method": "The learned potential PET-MAD-S 1.6 cooled 6 melts of about 99 atoms (starting temperature 3900 to 4300 K) at 110 to 120 K/ps, with its pressure corrected to DFT's, to 45% of their starting temperature, and then to 300 K in a few ps. r²SCAN+rVV10 then relaxed each glass's atoms and volume at 0 K. Springs kept the hot anions from pairing. So fast a quench leaves more disorder than a real glass has, and the composition may really crystallise or unmix. VASP then calculated the cells in r²SCAN+rVV10 at one k-point, without spin. A learned potential proposes how the ions follow a strain or a field, and directions in which it slides are pinned. That can leave one cell's modulus a fifth too high. The moduli are Voigt's averages, an upper bound. Neighbours are counted within 1.32 times the cation's usual distance to its three nearest anions, and their means are over the cations. The mean bond length averages each kind of bond's median. The formation energy is from the elements' crystals and molecules, with no correction. The electrons' responses are plain r²SCAN's. The spectrum is of independent electrons on a finer mesh, with the empty bands raised by HSE06's shift. Tauc's line is fitted where α is 30,000 to 200,000 per cm, and no gap is given where it ends well below the cells' lowest transitions. The index is at 633 nm, from ε∞ in a finite field, with that spectrum's dispersion.", "check_against_measurements": {"summary": "Against measurements on dense films and bulk glasses of oxides and oxynitrides, this method's mean error, and its root-mean-square error in a change, were: density 1% low and 5% (45 cases); Young's modulus 18% low and 21% (29 cases); index 1% high and 3% (34 cases); dielectric constant κ 3% low and 37% (76 cases); Tauc gap 13% low and 23% (31 cases, and 1 with no value). Over amorphous materials of all sorts, they were 1% high and 2% for 50 bond lengths, and 1% high and 13% for 53 coordination numbers. No formation energy or thermal conductivity was compared.", "properties": {"density": {"bar": "met", "least_change_taken_as_resolved": "12%"}, "Young's modulus": {"bar": "missed, with an error in a change of 21% (23% among films), against a bar of 11% and 64% for predicting no change", "least_change_taken_as_resolved": "26%"}, "refractive index": {"bar": "missed, with an error in a change of 4.1% among films, against a bar of 3.5% and 19% for predicting no change", "least_change_taken_as_resolved": "7%"}, "dielectric constant κ": {"bar": "missed, with an error in a change of 37% (45% among films), against a bar of 15% and 90% for predicting no change", "least_change_taken_as_resolved": "57%"}, "Tauc gap": {"bar": "missed, with an error in a change of 23%, against a bar of 9% and 39% for predicting no change", "least_change_taken_as_resolved": "26%"}, "mean bond length": {"bar": "missed, with an error in a change of 2.7% among films, against a bar of 2% and 22% for predicting no change", "least_change_taken_as_resolved": "4%"}, "mean coordination number": {"bar": "missed, with an error in a change of 13% (15% among films), against a bar of 10% and 69% for predicting no change", "least_change_taken_as_resolved": "17%"}}}, "caution": "Some of these results are doubtful; see the notes after them.", "density_g_per_cm3": {"mean": 2.937, "standard_error": 0.026, "cells": 6}, "youngs_modulus_gpa": {"mean": 181.786, "standard_error": 3.93, "cells": 6}, "refractive_index": {"mean": 1.836, "standard_error": 0.008, "cells": 4}, "static_dielectric_constant": {"mean": 7.754, "standard_error": 0.195, "cells": 4}, "tauc_gap_ev": {"mean": 4.734, "standard_error": 0.074, "cells": 4}, "mean_coordination": {"mean": 4.121, "standard_error": 0.034, "cells": 6}, "mean_bond_length_angstrom": {"mean": 1.785, "standard_error": 0.004, "cells": 6}, "formation_energy_ev_per_atom": {"mean": -2.089, "standard_error": 0.01, "cells": 6}, "neighbours": {"Al": {"N": {"number": 2.273, "median_distance_angstrom": 1.886}, "O": {"number": 2.071, "median_distance_angstrom": 1.829}}, "B": {"N": {"number": 2.0, "median_distance_angstrom": 1.435}, "O": {"number": 0.95, "median_distance_angstrom": 1.436}}, "N": {"Al": {"number": 2.059, "median_distance_angstrom": 1.886}, "B": {"number": 0.235, "median_distance_angstrom": 1.435}, "Si": {"number": 1.159, "median_distance_angstrom": 1.718}}, "O": {"Al": {"number": 1.876, "median_distance_angstrom": 1.829}, "B": {"number": 0.112, "median_distance_angstrom": 1.436}, "Si": {"number": 0.765, "median_distance_angstrom": 1.668}}, "Si": {"N": {"number": 2.402, "median_distance_angstrom": 1.718}, "O": {"number": 1.585, "median_distance_angstrom": 1.668}}}, "spectrum": {"note": "Near and below the gap it includes the defect states that so fast a quench leaves.", "photon_energy_ev": [3.7, 4.2, 4.7, 5.2, 5.7, 6.2, 6.7, 7.2, 7.7], "epsilon_2": [0.006, 0.011, 0.049, 0.144, 0.283, 0.567, 0.939, 1.335, 1.822]}, "notes_on_the_results": {"known_limit": "Over the 6 cells of amorphous Al₆₀Si₃₂B₈ oxynitride with 50% N, 2 of the 20 B atoms have only two neighbours. The learned potential's fast quench often leaves such atoms, so boron's coordination here, and the properties that depend on it, needn't be a real glass's.", "remarks": ["HSE06's highest filled and lowest empty levels at Γ, which may be a defect's, lie 4.31, 4.05, 3.99, 3.69 eV apart in the cells. It puts the six levels on each side of the gap 0.90 eV further apart, on average, than r²SCAN does.", "Tauc's line is fitted to the cells' mean r²SCAN spectrum of independent electrons, raised by that much, where α is 30,000 to 200,000 cm⁻¹. α first reaches 10,000 cm⁻¹ at 4.90 eV and 100,000 cm⁻¹ at 6.35 eV.", "The cells' own indices are 1.850, 1.849, 1.823, 1.824, and those cells' mean density is 2.932 g/cm³."]}, "run_times": ["melt and quench on the learned potential PET-MAD-S 1.6 (with VASP's single points, to correct its pressure), 6 runs (98 to 100 atoms): 6,327 to 6,947 s each on 4 vCPUs (AMD EPYC).", "r²SCAN+rVV10 relaxation in VASP, 6 runs (98 to 100 atoms): 274 to 588 s each on 16 vCPUs (AMD EPYC).", "r²SCAN response to a field in VASP, 4 runs (98 to 100 atoms): 749 to 913 s each on 16 vCPUs (AMD EPYC).", "r²SCAN+rVV10 force constants in VASP, 4 runs (98 to 100 atoms): 453 to 572 s each on 16 vCPUs (AMD EPYC).", "r²SCAN+rVV10 elastic constants in VASP, 6 runs (98 to 100 atoms): 512 to 801 s each on 16 vCPUs (AMD EPYC, Intel Xeon).", "HSE06 levels in VASP, 4 runs (98 to 100 atoms): 100 to 166 s each on 16 vCPUs (AMD EPYC).", "r²SCAN optical spectrum in VASP, 4 runs (98 to 100 atoms): 390 to 600 s each on 16 vCPUs (AMD EPYC)."]}